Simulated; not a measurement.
{"formula": "CaN2", "space_group": "I4/mmm", "property": "surface energy and work function", "of": {"face": "(0 0 1)", "termination": "N, with Ca at 0.63 Å beneath it as cut"}, "method": {"name": "r²SCAN on a slab", "program": "dft", "known_error": "In our r²SCAN tests on four faces of Fe and Ni, work functions were 0.25 to 1.0 eV too low, and Fe's mean surface energy matched measurement; other magnets' are untested."}, "notes": ["The slab was started in the crystal's magnetic order, and no other was tried at the face.", "The surface stress is rough: in our test on one face of a metal, it went from 0.8 to 1.9 N/m with the mesh and the thickness.", "The cut breaks 15.4 Ca–N (2.35 Å) bonds per nm², for the two new faces together.", "The slab is bare and stoichiometric. A learned potential (PET-OMat) chose its cut and starting positions, from which r²SCAN relaxed it. A reconstruction may have been missed, and no other thickness was tried."], "caution": "The crystal's structure or ground state is in some doubt; see the notes after the results.", "structure": {"cell": {"a": 3.603, "c": 5.96}, "sites": [["Ca", "2a", 0, 0, 0], ["N", "4e", 0, 0, 0.3943]], "relaxed_in": "r²SCAN", "starting_structure": "a calculated one from the Materials Project", "slab": {"atoms": 12, "thickness_A": 11.9, "surface_cell": {"a": 3.6, "b": 3.6, "gamma": 90.0}}}, "values": {"surface_energy_J_per_m2": 0.67, "work_function_eV": 3.29, "tensile_surface_stress_averaged_over_directions_N_per_m": 1.4, "outer_atoms_move_out_from_slab_middle_A": {"N": -0.01}}, "ground_state": {"method": "r²SCAN", "program": "dft", "energy_above_hull_meV_per_atom": 0, "magnetic_order": "antiferromagnetic"}, "notes_on_the_results": {"notes": ["The remaining notes are on the crystal's structure and ground state.", "Only some starts reach its moments, and DFT often gives such a metal moments that the real one lacks, so this one's may not be real.", "The ground state's bands, in r²SCAN, touch or overlap only slightly, and that functional can close a real gap."]}, "run_times": {"this_property": ["The learned potential PET-OMat, first guess at the structure, which DFT may not use (6 atoms): 7 s on 4 vCPUs (AMD EPYC).", "The learned potential PET-OMat, screening and relaxations of candidate slabs, 3 runs (at most 96 atoms): from 37 s (1 face) to 4.3 min (13 faces) on 16 vCPUs (AMD EPYC), summing to 6.3 min.", "r²SCAN relaxation in a fixed cell, 3 runs (spin-polarised, cell with vacuum): from 15 s (12 atoms, 100 k-points, 5 steps) to 80 s (24 atoms, 60 k-points, 6 steps) on 16 vCPUs (AMD EPYC), summing to 2.1 min.", "r²SCAN single point, 6 runs (spin-polarised): from 8 s (6 atoms, 2,475 k-points) to 92 s (24 atoms, 120 k-points, cell with vacuum) on 16 vCPUs (AMD EPYC), summing to 3.2 min.", "r²SCAN single point with band energies (12 atoms, 225 k-points, bands at 23 k-points, spin-polarised, cell with vacuum): 18 s on 16 vCPUs (AMD EPYC).", "Together these used 3.2 vCPU-hours.", "These runs were for 3 cuts of its faces together."]}}